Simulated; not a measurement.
{"formula": "KInSe2", "space_group": "C2/c", "property": "spin–orbit splittings at the band edges", "method": {"name": "r²SCAN with spin–orbit coupling", "program": "dft", "known_error": "In our tests on 11 semiconductors with no atom heavier than tellurium, r²SCAN's split-off energies were typically 5% under the measured ones (in Carrier and Wei, arXiv:cond-mat/0403409), while its gaps are usually too narrow, and its spin splittings have had only one test against measurement (Sakano et al., arXiv:1205.3005)."}, "notes": ["The bands, and so the gap, were made self-consistent with spin–orbit coupling, with no atom moved.", "The crystal has an inversion, which with time reversal keeps every level twofold, so no band's spins are split.", "The remaining notes are on the crystal's structure and ground state.", "A real form can lie above another if it is made at high pressure or temperature. DFT can also misrank two forms, as r²SCAN puts rutile above anatase, and hcp Co above bcc.", "The gap in r²SCAN+rVV10 is typically 20 to 30% too narrow, by our tests."], "caution": "The crystal's structure or ground state is in some doubt; see the notes after the results.", "values": {"r²SCAN_gap_without_the_coupling_eV": 2.1, "r²SCAN_gap_with_the_coupling_eV": 2.01, "valence_top_at": "Γ", "conduction_bottom_at": "Γ", "valence_spin_splitting_meV": 0, "valence_spin_splitting_coefficient_α_eV_Å": 0, "conduction_spin_splitting_meV": 0, "conduction_spin_splitting_coefficient_α_eV_Å": 0}, "measured": ["Measured on KInSe2 (C2/c): band gap 2.71 eV (film, UV/visible spectroscopy).", "Measured on KInSe2 (C2/c): optical gap 2.71 eV (at an unstated temperature, from a Tauc plot of absorption, on a film)."], "structure": {"cell": {"a": 11.438, "b": 11.441, "c": 15.463, "beta": 98.7}, "sites": [["K", "8f", 0.0174, 0.1684, 0.3853], ["K", "8f", 0.232, 0.416, 0.1218], ["In", "8f", 0.1019, 0.1977, 0.6515], ["In", "8f", 0.146, 0.4461, 0.8425], ["Se", "4e", 0, 0.4131, 0.25], ["Se", "4e", 0, 0.9402, 0.25], ["Se", "8f", 0.0587, 0.3107, 0.9495], ["Se", "8f", 0.1989, 0.0599, 0.5505], ["Se", "8f", 0.238, 0.1737, 0.2596]], "relaxed_in": "r²SCAN+rVV10", "starting_structure": "a measured one from the Crystallography Open Database"}, "ground_state": {"method": "r²SCAN+rVV10", "program": "dft", "energy_above_hull_meV_per_atom": 13, "magnetic_order": "none"}, "notes_on_the_results": {"notes": ["Without the coupling, neither edge is a threefold level that lies clear of the other bands, so no split-off energy is given.", "The remaining notes are on the crystal's structure and ground state.", "The crystal lies 13 meV per atom above another structure of this formula, one built by analogy with a form of KTlSe₂, in space group I4/mcm."]}, "run_times": {"this_property": ["r²SCAN single point (32 atoms, 12 k-points): 15 s on 4 vCPUs (AMD EPYC).", "r²SCAN single point (32 atoms, 48 k-points): 14 s on 16 vCPUs (AMD EPYC).", "r²SCAN single point with band energies, 2 runs (32 atoms, 12 k-points): 17 s (bands at 5 k-points) and 41 s (bands at 36 k-points) on 16 vCPUs (AMD EPYC).", "r²SCAN+SOC single point with band energies (32 atoms, 12 k-points, with a search for the band edges over many further k-points): 42 s on 16 vCPUs (AMD EPYC).", "Together these used 31 vCPU-minutes."]}}